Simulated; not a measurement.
{"formula": "ScNbPt2Sn2", "space_group": "Pmn2_1", "property": "electronic permittivity and Born charges", "method": {"name": "HSE06 perturbation theory, with the ions held, on the structure from r²SCAN", "program": "dft", "known_error": "In our tests of HSE06 on 19 crystals without moments, the electronic permittivity was typically 2% from the measured one, and at worst 35% too low."}, "notes": ["The indices and the reflectance, at normal incidence, hold well below the gap and above the vibrations, and the polarisability is by Clausius and Mossotti's relation. A single permittivity is a mean over directions, and the single index and the reflectance follow from the mean electronic permittivity. The principal indices are listed lowest first, and the birefringence is their spread.", "Tensors have x along a and y in the plane of a and b, and a Born tensor is that of the atom at its site's listed position, with a row for each direction of the field. An element's sites are numbered in the structure's order.", "The structure's stability wasn't tested in HSE06.", "The values leave out spin–orbit coupling.", "The remaining notes are on the crystal's structure and ground state.", "In an intermetallic compound, boride, carbide or silicide of a transition metal, the gap in r²SCAN can be too wide as well as too narrow."], "caution": "Some of these results are doubtful; see the notes after them.", "structure": {"cell": {"a": 4.45, "b": 8.914, "c": 6.298}, "sites": [["Sc", "2a", 0, 0.1229, 0], ["Nb", "2a", 0, 0.6254, 0.009], ["Pt", "2a", 0, 0.3842, 0.2664], ["Pt", "2a", 0, 0.865, 0.2437], ["Sn", "2a", 0, 0.1219, 0.4953], ["Sn", "2a", 0, 0.6292, 0.5146]], "relaxed_in": "r²SCAN", "starting_structure": "a calculated one from the Open Quantum Materials Database"}, "values": {"electronic_permittivity": 16.3, "refractive_index": 4.04, "principal_refractive_indices": [4.028, 4.032, 4.057], "birefringence": 0.029, "reflectance_below_the_gap": 0.364, "electronic_polarisability_Å3_per_formula_unit": 24.9, "electronic_permittivity_tensor": [[16.5, 0, 0], [0, 16.3, 0], [0, 0, 16.2]], "born_charges_e": [{"site": "Sc", "mean": 2.65, "tensor": [[2.4, 0, 0], [0, 3.08, -0.28], [0, 0.03, 2.47]]}, {"site": "Nb", "mean": 2.6, "tensor": [[3.07, 0, 0], [0, 1.97, 0.25], [0, -0.11, 2.76]]}, {"site": "Pt1", "mean": -4.41, "tensor": [[-4.52, 0, 0], [0, -4.08, 0.75], [0, 0.29, -4.61]]}, {"site": "Pt2", "mean": -3.94, "tensor": [[-3.92, 0, 0], [0, -4.19, -0.45], [0, -0.06, -3.71]]}, {"site": "Sn1", "mean": 1.54, "tensor": [[1.7, 0, 0], [0, 1.62, 0.29], [0, 0.15, 1.31]]}, {"site": "Sn2", "mean": 1.55, "tensor": [[1.26, 0, 0], [0, 1.59, -0.28], [0, -0.22, 1.78]]}]}, "ground_state": {"method": "r²SCAN", "program": "dft", "energy_above_hull_meV_per_atom": 14, "magnetic_order": "none"}, "notes_on_the_results": {"notes": ["Where the gap without exact exchange is narrow or closed, as it is here, HSE06's electronic permittivity can be far off.", "The remaining notes are on the crystal's structure and ground state.", "The crystal lies 14 meV per atom above another structure of this formula, one from our own calculations in space group I-42d."]}, "run_times": {"this_property": ["HSE06 single point (12 atoms, 36 k-points): 52 s on 16 vCPUs (Intel Xeon).", "HSE06 DFPT permittivity and Born charges with their ground state (12 atoms, 36 k-points, further k-points of its own for the field's response): 2.7 min on 32 vCPUs (Intel Xeon).", "Together these used 99 vCPU-minutes."]}}